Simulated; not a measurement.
{"formula": "HgZnS2", "space_group": "Pmn2_1", "property": "electronic permittivity and Born charges", "method": {"name": "HSE06 perturbation theory, with the ions held, on the structure from r²SCAN", "program": "dft", "known_error": "In our tests of HSE06 on 19 crystals without moments, the electronic permittivity was typically 2% from the measured one, and at worst 35% too low."}, "notes": ["The indices and the reflectance, at normal incidence, hold well below the gap and above the vibrations, and the polarisability is by Clausius and Mossotti's relation. A single permittivity is a mean over directions, and the single index and the reflectance follow from the mean electronic permittivity. The principal indices are listed lowest first, and the birefringence is their spread.", "Tensors have x along a and y in the plane of a and b, and a Born tensor is that of the atom at its site's listed position, with a row for each direction of the field. An element's sites are numbered in the structure's order.", "The structure's stability wasn't tested in HSE06.", "The values leave out spin–orbit coupling."], "caution": "Some of these results are doubtful; see the notes after them.", "structure": {"cell": {"a": 3.957, "b": 7.012, "c": 6.495}, "sites": [["Hg", "2a", 0, 0.1002, 0], ["Zn", "2a", 0, 0.4212, 0.4962], ["S", "2a", 0, 0.1066, 0.6062], ["S", "2a", 0, 0.4409, 0.1331]], "relaxed_in": "r²SCAN", "starting_structure": "a calculated one from the Alexandria database"}, "values": {"electronic_permittivity": 6.24, "refractive_index": 2.5, "principal_refractive_indices": [2.476, 2.485, 2.534], "birefringence": 0.058, "reflectance_below_the_gap": 0.183, "electronic_polarisability_Å3_per_formula_unit": 13.7, "electronic_permittivity_tensor": [[6.18, 0, 0], [0, 6.42, 0], [0, 0, 6.13]], "born_charges_e": [{"site": "Hg", "mean": 2.54, "tensor": [[2.5, 0, 0], [0, 2.51, 0.15], [0, -0.22, 2.6]]}, {"site": "Zn", "mean": 2.09, "tensor": [[2.01, 0, 0], [0, 2.16, 0.12], [0, -0.27, 2.11]]}, {"site": "S1", "mean": -2.41, "tensor": [[-2.38, 0, 0], [0, -2.45, 0.04], [0, -0.09, -2.39]]}, {"site": "S2", "mean": -2.22, "tensor": [[-2.14, 0, 0], [0, -2.22, -0.02], [0, -0.04, -2.31]]}]}, "ground_state": {"method": "r²SCAN", "program": "dft", "energy_above_hull_meV_per_atom": 39, "magnetic_order": "none"}, "notes_on_the_results": {"notes": ["Those differ slightly, which adds to the error of any difference between the runs, and can by itself fail a check.", "The field's k-mesh was a little too coarse. So HSE06's response is corrected by two thirds of the change that r²SCAN shows from that mesh to a converged one, since HSE06's electronic permittivity changed by about that share in our tests. Uncorrected, the mean electronic permittivity is 6.11.", "Where the gap without exact exchange is narrow or closed, as it is here, HSE06's electronic permittivity can be far off.", "The remaining notes are on the crystal's structure and ground state.", "Another structure of this formula, one built by analogy in space group P-4m2, lies 5 meV per atom below the crystal.", "Without spin–orbit coupling, a narrow gap in r²SCAN of a compound of Sb, Te, Hg or Tl can be too wide as well as too narrow."]}, "run_times": {"this_property": ["HSE06 single point (8 atoms, 54 k-points): 20 s on 16 vCPUs (Intel Xeon).", "HSE06 DFPT permittivity and Born charges with their ground state (8 atoms, 54 k-points): 10 min on 16 vCPUs (Intel Xeon).", "r²SCAN DFPT permittivity and Born charges with their ground state (8 atoms, 54 k-points): 2.7 min on 4 vCPUs (Intel Xeon).", "r²SCAN DFPT permittivity and Born charges with their ground state (8 atoms, 128 k-points, further k-points of its own for the field's response): 17 s on 16 vCPUs (AMD EPYC).", "Together these used 3.1 vCPU-hours."]}}